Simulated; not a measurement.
{"formula": "SrIn2O4", "space_group": "Pnma", "property": "relaxed structure and ground state", "method": {"name": "BLYP", "program": "dft", "in_general": "The crystal is relaxed with density functional theory in a plane-wave PAW code, using BLYP, a GGA functional, with spin. DFT starts from a learned potential's guess (PET-MAD or PET-OMat) where that lies near the starting structure, and from the starting structure too where the guess goes far. A few collinear magnetic orders are tried wherever a moment survives, and the relaxation keeps the starting symmetry unless such an order lowers it. All this is at 0 K, for perfectly ordered crystals, without zero-point energy, spin–orbit coupling, a Hubbard U or long-range dispersion forces."}, "structure": {"cell": {"a": 10.098, "b": 3.353, "c": 11.777}, "sites": [["Sr", "4c", 0.2437, 0.25, 0.152], ["In", "4c", 0.068, 0.25, 0.3881], ["In", "4c", 0.0822, 0.25, 0.894], ["O", "4c", 0.0821, 0.25, 0.5734], ["O", "4c", 0.2945, 0.25, 0.8321], ["O", "4c", 0.3801, 0.25, 0.5229], ["O", "4c", 0.4741, 0.25, 0.2828]], "relaxed_in": "BLYP", "starting_structure": "a measured one from the Crystallography Open Database", "before_relaxation": {"space_group": "Pnma", "cell": {"a": 9.809, "b": 3.265, "c": 11.449}, "sites": [["Sr", "4c", 0.2447, 0.25, 0.1528], ["In", "4c", 0.0708, 0.25, 0.3889], ["In", "4c", 0.0804, 0.25, 0.8936], ["O", "4c", 0.083, 0.25, 0.571], ["O", "4c", 0.296, 0.25, 0.827], ["O", "4c", 0.379, 0.25, 0.519], ["O", "4c", 0.477, 0.25, 0.278]]}}, "values": {"volume_Å3_per_atom": 14.24, "density_g_per_cm3": 6.35, "formation_energy_eV_per_atom": -1.977, "band_gap_eV": 1.67, "least_direct_gap_eV": 1.72, "magnetic_order": "none"}, "measured": ["Measured at an unlisted temperature: a = 9.809 Å, b = 3.265 Å and c = 11.449 Å (Zeitschrift für anorganische und allgemeine Chemie, 1973; COD 2002261). The relaxed volume is 8.8% larger. In the measured cell, the relaxed fractional coordinates put every atom within 0.07 Å of its measured place."], "notes_on_the_results": {"notes": ["Relaxed SrIn₂O₄: space group Pnma, 28 atoms in the primitive cell, 14.24 Å³ per atom, 6.35 g/cm³", "Neighbours: Sr has 8 O at 2.59 to 2.83 Å. In1 and In2 have 6 O at 2.19 to 2.31 Å [InO₆ octahedron, angles 81 to 104°]. O1, O2 and O3 have 3 In at 2.19 to 2.31 Å and 2 Sr at 2.59 to 2.73 Å. O4 has 3 In (2 at 2.20 and 1 at 2.22 Å) and 2 Sr at 2.79 and 2.83 Å. The shortest Sr–In distance is 3.30 Å, Sr–Sr 3.35 Å and In–In 3.35 Å.", "Formation energy: −1.977 eV per atom, from fcc Sr (space group Fm-3m), tetragonal In (space group I4/mmm) and O₂ molecules.", "Magnetism: no moments survive from a start with parallel spins.", "Band gap (BLYP): 1.67 eV, indirect, from a point near k = (0.08, 0.17, 0.39) to Γ. The least direct gap is 1.72 eV, at Γ. Here k is in the reciprocal axes of the conventional cell."]}, "run_times": {"this_calculation": ["BLYP single point, 2 runs (28 atoms): 16 s (24 k-points, spin-polarised) and 20 s (108 k-points) on 4 vCPUs (AMD EPYC).", "BLYP relaxation (28 atoms, 24 k-points, 6 steps): 28 s on 4 vCPUs (AMD EPYC).", "BLYP single point with band energies, 2 runs (28 atoms, 24 k-points): 11 s (bands at 64 k-points) and 13 s (bands at 38 k-points) on 16 vCPUs (AMD EPYC).", "BLYP single point with band energies, 4 runs (28 atoms, 24 k-points): from 11 s (bands at 8 k-points) to 15 s (bands at 17 k-points) on 4 vCPUs (AMD EPYC), summing to 51 s.", "Together these used 14 vCPU-minutes."]}}